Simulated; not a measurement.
{"series": "A molecule breaks one of a surface atom's bonds (the etchant: HF; the proton's relay: none; the atom's end groups: (OCH₃); the atom's bonds to the solid: 3; the kind of bond: an end group's)", "what_changes": "the surface and its site", "about": "These values are gathered from the members' own records, and the series may have further members that aren't given here. A pair of members is compared in the methods that have both. The methods disagree on it if two put it in opposite orders, each by more than any stated margin, and it's otherwise too close to tell if one is within that margin. Signs are counted likewise. A percentage is null where the mean size is within the margin. Agreement between methods doesn't show that they're right.", "quantities": [{"quantity": "the barrier from the lowest earlier minimum on the surface to the saddle, in eV", "methods_and_checks": ["Plane-wave PAW DFT on slabs in VASP 6.6.1, with no zero-point terms. A learned potential proposed the structures, r²SCAN+rVV10 converged them, and any other method is a single point on those. Where 17 saddles from the same search were set against experiments, mostly for small molecules on silicon and metals, r²SCAN+rVV10's energy from the gas was off by 0.38 eV on average (70% of their mean size), and too low in 16. Against seven measured activation energies of eliminations from silanes, halodisilanes and germanes in the gas, r²SCAN+rVV10 with zero-point terms was off by 0.18 eV on average (8%), and missed our mark on the changes between like reactions (0.28 eV off, or about 100% of their mean size). On those molecules ωB97M-V (7%) and CCSD(T) (5%) met our marks. The highest step of one atom's removal didn't predict the measured activation energies of eight whole etches of Si and SiO₂, and missed our mark. Three of those, all by halogens or their atoms, had a stage for which no path to a stable product was found, and the other five were off by 0.8 eV on average (about 80%). These checks, and any counts of repeated searches, are from calculations in our DFT code, another code. The quickest 26 of 28 steps that were searched afresh in both codes had the same sort of outcome, though in one a search found only a part of the path. Their r²SCAN+rVV10 barriers and other energies differed by a mean 0.018 eV (under 2%), and by at most 0.05 eV but for two reaction energies (0.13 and 0.28 eV), whose searches probably found different products. The other 2 weren't compared. RPBE has no dispersion term, so can put a state that dispersion binds, as it does a large adsorbed molecule, far too high. The methods' agreement is therefore also counted without it. A value “on a cluster” is a hybrid's on the slab, corrected to the named method on a cluster that is cut from it, and so isn't independent of that hybrid's."], "members": [{"member": "α-cristobalite SiO₂(101) with 4.9 OCH₃ per nm²; site 1; (*O)₃Si(OCH₃); bond to OCH₃", "r²SCAN+rVV10": 1.19, "CCSD(T) on a cluster": 1.34, "HSE06-D3(BJ)": 1.26, "rev-vdW-DF2": 1.13, "RPBE": 1.31, "ωB97M-V on a cluster": 1.22}, {"member": "α-cristobalite SiO₂(101) with 4.9 single silanols per nm²; site 1; (*O)₃Si(OCH₃); bond to OCH₃", "r²SCAN+rVV10": 1.13, "CCSD(T) on a cluster": 1.29, "HSE06-D3(BJ)": 1.25, "rev-vdW-DF2": 1.13, "RPBE": 1.37, "ωB97M-V on a cluster": 1.17}, {"member": "β-Si₃N₄(0001) with 6.0 NH₂ and 6.0 NH per nm²; site 1; (*N)₂(*NH)Si(OCH₃); bond to OCH₃", "note": "Its own record lists a doubt.", "r²SCAN+rVV10": 2.02, "CCSD(T) on a cluster": 2.26, "HSE06-D3(BJ)": 2.13, "rev-vdW-DF2": 1.93, "RPBE": 2.08, "ωB97M-V on a cluster": 2.13}], "agreement": {"margin": 0.03, "all methods but CCSD(T) on a cluster and RPBE and ωB97M-V on a cluster": {"on_each_member's_sign": {"agree": 3, "disagree": 0}, "on_each_pair's_order": {"agree": 2, "disagree": 0, "too_close_to_tell": 1}}, "all methods": {"on_each_member's_sign": {"agree": 3, "disagree": 0}, "on_each_pair's_order": {"agree": 2, "disagree": 1}}, "HSE06-D3(BJ) against r²SCAN+rVV10": {"on_each_member's_sign": {"agree": 3, "disagree": 0}, "on_each_pair's_order": {"agree": 2, "disagree": 0, "too_close_to_tell": 1}, "mean_difference": 0.1, "mean_absolute_difference_as_percent_of_the_mean_size": 6.9, "mean_absolute_difference_in_changes_between_members_as_percent_of_their_mean_size": 5.6}, "rev-vdW-DF2 against r²SCAN+rVV10": {"on_each_member's_sign": {"agree": 3, "disagree": 0}, "on_each_pair's_order": {"agree": 2, "disagree": 0, "too_close_to_tell": 1}, "mean_difference": -0.05, "mean_absolute_difference_as_percent_of_the_mean_size": 3.5, "mean_absolute_difference_in_changes_between_members_as_percent_of_their_mean_size": 10.1}, "CCSD(T) on a cluster against r²SCAN+rVV10": {"on_each_member's_sign": {"agree": 3, "disagree": 0}, "on_each_pair's_order": {"agree": 3, "disagree": 0}, "mean_difference": 0.183, "mean_absolute_difference_as_percent_of_the_mean_size": 12.7, "mean_absolute_difference_in_changes_between_members_as_percent_of_their_mean_size": 10.1}, "RPBE against r²SCAN+rVV10": {"on_each_member's_sign": {"agree": 3, "disagree": 0}, "on_each_pair's_order": {"agree": 2, "disagree": 1}, "mean_difference": 0.14, "mean_absolute_difference_as_percent_of_the_mean_size": 9.7, "mean_absolute_difference_in_changes_between_members_as_percent_of_their_mean_size": 20.2}, "ωB97M-V on a cluster against r²SCAN+rVV10": {"on_each_member's_sign": {"agree": 3, "disagree": 0}, "on_each_pair's_order": {"agree": 3, "disagree": 0}, "mean_difference": 0.06, "mean_absolute_difference_as_percent_of_the_mean_size": 4.1, "mean_absolute_difference_in_changes_between_members_as_percent_of_their_mean_size": 9.0}}}, {"quantity": "the largest rise on the whole way from the reactants to the products, any desorption included, in eV", "methods_and_checks": ["Plane-wave PAW DFT on slabs in VASP 6.6.1, with no zero-point terms. A learned potential proposed the structures, r²SCAN+rVV10 converged them, and any other method is a single point on those. Where 17 saddles from the same search were set against experiments, mostly for small molecules on silicon and metals, r²SCAN+rVV10's energy from the gas was off by 0.38 eV on average (70% of their mean size), and too low in 16. Against seven measured activation energies of eliminations from silanes, halodisilanes and germanes in the gas, r²SCAN+rVV10 with zero-point terms was off by 0.18 eV on average (8%), and missed our mark on the changes between like reactions (0.28 eV off, or about 100% of their mean size). On those molecules ωB97M-V (7%) and CCSD(T) (5%) met our marks. The highest step of one atom's removal didn't predict the measured activation energies of eight whole etches of Si and SiO₂, and missed our mark. Three of those, all by halogens or their atoms, had a stage for which no path to a stable product was found, and the other five were off by 0.8 eV on average (about 80%). These checks, and any counts of repeated searches, are from calculations in our DFT code, another code. The quickest 26 of 28 steps that were searched afresh in both codes had the same sort of outcome, though in one a search found only a part of the path. Their r²SCAN+rVV10 barriers and other energies differed by a mean 0.018 eV (under 2%), and by at most 0.05 eV but for two reaction energies (0.13 and 0.28 eV), whose searches probably found different products. The other 2 weren't compared. RPBE has no dispersion term, so can put a state that dispersion binds, as it does a large adsorbed molecule, far too high. The methods' agreement is therefore also counted without it. A value “on a cluster” is a hybrid's on the slab, corrected to the named method on a cluster that is cut from it, and so isn't independent of that hybrid's."], "members": [{"member": "α-cristobalite SiO₂(101) with 4.9 OCH₃ per nm²; site 1; (*O)₃Si(OCH₃); bond to OCH₃", "r²SCAN+rVV10": 1.19, "CCSD(T) on a cluster": 1.34, "HSE06-D3(BJ)": 1.26, "rev-vdW-DF2": 1.13, "RPBE": 1.31, "ωB97M-V on a cluster": 1.22}, {"member": "α-cristobalite SiO₂(101) with 4.9 single silanols per nm²; site 1; (*O)₃Si(OCH₃); bond to OCH₃", "r²SCAN+rVV10": 1.13, "CCSD(T) on a cluster": 1.29, "HSE06-D3(BJ)": 1.25, "rev-vdW-DF2": 1.13, "RPBE": 1.37, "ωB97M-V on a cluster": 1.17}, {"member": "β-Si₃N₄(0001) with 6.0 NH₂ and 6.0 NH per nm²; site 1; (*N)₂(*NH)Si(OCH₃); bond to OCH₃", "note": "Its own record lists a doubt.", "r²SCAN+rVV10": 2.02, "CCSD(T) on a cluster": 2.26, "HSE06-D3(BJ)": 2.13, "rev-vdW-DF2": 1.93, "RPBE": 2.08, "ωB97M-V on a cluster": 2.13}], "agreement": {"margin": 0.03, "all methods but CCSD(T) on a cluster and RPBE and ωB97M-V on a cluster": {"on_each_member's_sign": {"agree": 3, "disagree": 0}, "on_each_pair's_order": {"agree": 2, "disagree": 0, "too_close_to_tell": 1}}, "all methods": {"on_each_member's_sign": {"agree": 3, "disagree": 0}, "on_each_pair's_order": {"agree": 2, "disagree": 1}}, "HSE06-D3(BJ) against r²SCAN+rVV10": {"on_each_member's_sign": {"agree": 3, "disagree": 0}, "on_each_pair's_order": {"agree": 2, "disagree": 0, "too_close_to_tell": 1}, "mean_difference": 0.1, "mean_absolute_difference_as_percent_of_the_mean_size": 6.9, "mean_absolute_difference_in_changes_between_members_as_percent_of_their_mean_size": 5.6}, "rev-vdW-DF2 against r²SCAN+rVV10": {"on_each_member's_sign": {"agree": 3, "disagree": 0}, "on_each_pair's_order": {"agree": 2, "disagree": 0, "too_close_to_tell": 1}, "mean_difference": -0.05, "mean_absolute_difference_as_percent_of_the_mean_size": 3.5, "mean_absolute_difference_in_changes_between_members_as_percent_of_their_mean_size": 10.1}, "CCSD(T) on a cluster against r²SCAN+rVV10": {"on_each_member's_sign": {"agree": 3, "disagree": 0}, "on_each_pair's_order": {"agree": 3, "disagree": 0}, "mean_difference": 0.183, "mean_absolute_difference_as_percent_of_the_mean_size": 12.7, "mean_absolute_difference_in_changes_between_members_as_percent_of_their_mean_size": 10.1}, "RPBE against r²SCAN+rVV10": {"on_each_member's_sign": {"agree": 3, "disagree": 0}, "on_each_pair's_order": {"agree": 2, "disagree": 1}, "mean_difference": 0.14, "mean_absolute_difference_as_percent_of_the_mean_size": 9.7, "mean_absolute_difference_in_changes_between_members_as_percent_of_their_mean_size": 20.2}, "ωB97M-V on a cluster against r²SCAN+rVV10": {"on_each_member's_sign": {"agree": 3, "disagree": 0}, "on_each_pair's_order": {"agree": 3, "disagree": 0}, "mean_difference": 0.06, "mean_absolute_difference_as_percent_of_the_mean_size": 4.1, "mean_absolute_difference_in_changes_between_members_as_percent_of_their_mean_size": 9.0}}}, {"quantity": "the saddle's energy from the gas, in eV", "methods_and_checks": ["Plane-wave PAW DFT on slabs in VASP 6.6.1, with no zero-point terms. A learned potential proposed the structures, r²SCAN+rVV10 converged them, and any other method is a single point on those. Where 17 saddles from the same search were set against experiments, mostly for small molecules on silicon and metals, r²SCAN+rVV10's energy from the gas was off by 0.38 eV on average (70% of their mean size), and too low in 16. Against seven measured activation energies of eliminations from silanes, halodisilanes and germanes in the gas, r²SCAN+rVV10 with zero-point terms was off by 0.18 eV on average (8%), and missed our mark on the changes between like reactions (0.28 eV off, or about 100% of their mean size). On those molecules ωB97M-V (7%) and CCSD(T) (5%) met our marks. The highest step of one atom's removal didn't predict the measured activation energies of eight whole etches of Si and SiO₂, and missed our mark. Three of those, all by halogens or their atoms, had a stage for which no path to a stable product was found, and the other five were off by 0.8 eV on average (about 80%). These checks, and any counts of repeated searches, are from calculations in our DFT code, another code. The quickest 26 of 28 steps that were searched afresh in both codes had the same sort of outcome, though in one a search found only a part of the path. Their r²SCAN+rVV10 barriers and other energies differed by a mean 0.018 eV (under 2%), and by at most 0.05 eV but for two reaction energies (0.13 and 0.28 eV), whose searches probably found different products. The other 2 weren't compared. RPBE has no dispersion term, so can put a state that dispersion binds, as it does a large adsorbed molecule, far too high. The methods' agreement is therefore also counted without it. A value “on a cluster” is a hybrid's on the slab, corrected to the named method on a cluster that is cut from it, and so isn't independent of that hybrid's."], "members": [{"member": "α-cristobalite SiO₂(101) with 4.9 OCH₃ per nm²; site 1; (*O)₃Si(OCH₃); bond to OCH₃", "r²SCAN+rVV10": 0.63, "CCSD(T) on a cluster": 0.92, "HSE06-D3(BJ)": 0.81, "rev-vdW-DF2": 0.66, "RPBE": 1.16, "ωB97M-V on a cluster": 0.79}, {"member": "α-cristobalite SiO₂(101) with 4.9 single silanols per nm²; site 1; (*O)₃Si(OCH₃); bond to OCH₃", "r²SCAN+rVV10": 0.37, "CCSD(T) on a cluster": 0.63, "HSE06-D3(BJ)": 0.54, "rev-vdW-DF2": 0.44, "RPBE": 0.94, "ωB97M-V on a cluster": 0.48}, {"member": "β-Si₃N₄(0001) with 6.0 NH₂ and 6.0 NH per nm²; site 1; (*N)₂(*NH)Si(OCH₃); bond to OCH₃", "note": "Its own record lists a doubt.", "r²SCAN+rVV10": 1.17, "CCSD(T) on a cluster": 1.49, "HSE06-D3(BJ)": 1.37, "rev-vdW-DF2": 1.12, "RPBE": 1.54, "ωB97M-V on a cluster": 1.35}], "agreement": {"margin": 0.03, "all methods but CCSD(T) on a cluster and RPBE and ωB97M-V on a cluster": {"on_each_member's_sign": {"agree": 3, "disagree": 0}, "on_each_pair's_order": {"agree": 3, "disagree": 0}}, "all methods": {"on_each_member's_sign": {"agree": 3, "disagree": 0}, "on_each_pair's_order": {"agree": 3, "disagree": 0}}, "HSE06-D3(BJ) against r²SCAN+rVV10": {"on_each_member's_sign": {"agree": 3, "disagree": 0}, "on_each_pair's_order": {"agree": 3, "disagree": 0}, "mean_difference": 0.183, "mean_absolute_difference_as_percent_of_the_mean_size": 25.3, "mean_absolute_difference_in_changes_between_members_as_percent_of_their_mean_size": 3.8}, "rev-vdW-DF2 against r²SCAN+rVV10": {"on_each_member's_sign": {"agree": 3, "disagree": 0}, "on_each_pair's_order": {"agree": 3, "disagree": 0}, "mean_difference": 0.0167, "mean_absolute_difference_as_percent_of_the_mean_size": 6.9, "mean_absolute_difference_in_changes_between_members_as_percent_of_their_mean_size": 15.0}, "CCSD(T) on a cluster against r²SCAN+rVV10": {"on_each_member's_sign": {"agree": 3, "disagree": 0}, "on_each_pair's_order": {"agree": 3, "disagree": 0}, "mean_difference": 0.29, "mean_absolute_difference_as_percent_of_the_mean_size": 40.1, "mean_absolute_difference_in_changes_between_members_as_percent_of_their_mean_size": 7.5}, "RPBE against r²SCAN+rVV10": {"on_each_member's_sign": {"agree": 3, "disagree": 0}, "on_each_pair's_order": {"agree": 3, "disagree": 0}, "mean_difference": 0.49, "mean_absolute_difference_as_percent_of_the_mean_size": 67.7, "mean_absolute_difference_in_changes_between_members_as_percent_of_their_mean_size": 25.0}, "ωB97M-V on a cluster against r²SCAN+rVV10": {"on_each_member's_sign": {"agree": 3, "disagree": 0}, "on_each_pair's_order": {"agree": 3, "disagree": 0}, "mean_difference": 0.15, "mean_absolute_difference_as_percent_of_the_mean_size": 20.7, "mean_absolute_difference_in_changes_between_members_as_percent_of_their_mean_size": 8.8}}}, {"quantity": "the adsorption energy, in eV", "methods_and_checks": ["Plane-wave PAW DFT on slabs in VASP 6.6.1, with no zero-point terms. A learned potential proposed the structures, r²SCAN+rVV10 converged them, and any other method is a single point on those. Where 17 saddles from the same search were set against experiments, mostly for small molecules on silicon and metals, r²SCAN+rVV10's energy from the gas was off by 0.38 eV on average (70% of their mean size), and too low in 16. Against seven measured activation energies of eliminations from silanes, halodisilanes and germanes in the gas, r²SCAN+rVV10 with zero-point terms was off by 0.18 eV on average (8%), and missed our mark on the changes between like reactions (0.28 eV off, or about 100% of their mean size). On those molecules ωB97M-V (7%) and CCSD(T) (5%) met our marks. The highest step of one atom's removal didn't predict the measured activation energies of eight whole etches of Si and SiO₂, and missed our mark. Three of those, all by halogens or their atoms, had a stage for which no path to a stable product was found, and the other five were off by 0.8 eV on average (about 80%). These checks, and any counts of repeated searches, are from calculations in our DFT code, another code. The quickest 26 of 28 steps that were searched afresh in both codes had the same sort of outcome, though in one a search found only a part of the path. Their r²SCAN+rVV10 barriers and other energies differed by a mean 0.018 eV (under 2%), and by at most 0.05 eV but for two reaction energies (0.13 and 0.28 eV), whose searches probably found different products. The other 2 weren't compared. RPBE has no dispersion term, so can put a state that dispersion binds, as it does a large adsorbed molecule, far too high. The methods' agreement is therefore also counted without it. A value “on a cluster” is a hybrid's on the slab, corrected to the named method on a cluster that is cut from it, and so isn't independent of that hybrid's."], "members": [{"member": "α-cristobalite SiO₂(101) with 4.9 OCH₃ per nm²; site 1; (*O)₃Si(OCH₃); bond to OCH₃", "r²SCAN+rVV10": -0.56, "CCSD(T) on a cluster": -0.43, "HSE06-D3(BJ)": -0.45, "rev-vdW-DF2": -0.47, "RPBE": -0.15, "ωB97M-V on a cluster": -0.44}, {"member": "α-cristobalite SiO₂(101) with 4.9 single silanols per nm²; site 1; (*O)₃Si(OCH₃); bond to OCH₃", "r²SCAN+rVV10": -0.77, "CCSD(T) on a cluster": -0.66, "HSE06-D3(BJ)": -0.71, "rev-vdW-DF2": -0.69, "RPBE": -0.43, "ωB97M-V on a cluster": -0.68}, {"member": "β-Si₃N₄(0001) with 6.0 NH₂ and 6.0 NH per nm²; site 1; (*N)₂(*NH)Si(OCH₃); bond to OCH₃", "note": "Its own record lists a doubt.", "r²SCAN+rVV10": -0.86, "CCSD(T) on a cluster": -0.77, "HSE06-D3(BJ)": -0.76, "rev-vdW-DF2": -0.81, "RPBE": -0.54, "ωB97M-V on a cluster": -0.79}], "agreement": {"margin": 0.03, "all methods but CCSD(T) on a cluster and RPBE and ωB97M-V on a cluster": {"on_each_member's_sign": {"agree": 3, "disagree": 0}, "on_each_pair's_order": {"agree": 3, "disagree": 0}}, "all methods": {"on_each_member's_sign": {"agree": 3, "disagree": 0}, "on_each_pair's_order": {"agree": 3, "disagree": 0}}, "HSE06-D3(BJ) against r²SCAN+rVV10": {"on_each_member's_sign": {"agree": 3, "disagree": 0}, "on_each_pair's_order": {"agree": 3, "disagree": 0}, "mean_difference": 0.09, "mean_absolute_difference_as_percent_of_the_mean_size": 12.3, "mean_absolute_difference_in_changes_between_members_as_percent_of_their_mean_size": 16.7}, "rev-vdW-DF2 against r²SCAN+rVV10": {"on_each_member's_sign": {"agree": 3, "disagree": 0}, "on_each_pair's_order": {"agree": 3, "disagree": 0}, "mean_difference": 0.0733, "mean_absolute_difference_as_percent_of_the_mean_size": 10.0, "mean_absolute_difference_in_changes_between_members_as_percent_of_their_mean_size": 13.3}, "CCSD(T) on a cluster against r²SCAN+rVV10": {"on_each_member's_sign": {"agree": 3, "disagree": 0}, "on_each_pair's_order": {"agree": 3, "disagree": 0}, "mean_difference": 0.11, "mean_absolute_difference_as_percent_of_the_mean_size": 15.1, "mean_absolute_difference_in_changes_between_members_as_percent_of_their_mean_size": 13.3}, "RPBE against r²SCAN+rVV10": {"on_each_member's_sign": {"agree": 3, "disagree": 0}, "on_each_pair's_order": {"agree": 3, "disagree": 0}, "mean_difference": 0.357, "mean_absolute_difference_as_percent_of_the_mean_size": 48.9, "mean_absolute_difference_in_changes_between_members_as_percent_of_their_mean_size": 30.0}, "ωB97M-V on a cluster against r²SCAN+rVV10": {"on_each_member's_sign": {"agree": 3, "disagree": 0}, "on_each_pair's_order": {"agree": 3, "disagree": 0}, "mean_difference": 0.0933, "mean_absolute_difference_as_percent_of_the_mean_size": 12.8, "mean_absolute_difference_in_changes_between_members_as_percent_of_their_mean_size": 16.7}}}, {"quantity": "the reaction energy, in eV", "methods_and_checks": ["Plane-wave PAW DFT on slabs in VASP 6.6.1, with no zero-point terms. A learned potential proposed the structures, r²SCAN+rVV10 converged them, and any other method is a single point on those. Where 17 saddles from the same search were set against experiments, mostly for small molecules on silicon and metals, r²SCAN+rVV10's energy from the gas was off by 0.38 eV on average (70% of their mean size), and too low in 16. Against seven measured activation energies of eliminations from silanes, halodisilanes and germanes in the gas, r²SCAN+rVV10 with zero-point terms was off by 0.18 eV on average (8%), and missed our mark on the changes between like reactions (0.28 eV off, or about 100% of their mean size). On those molecules ωB97M-V (7%) and CCSD(T) (5%) met our marks. The highest step of one atom's removal didn't predict the measured activation energies of eight whole etches of Si and SiO₂, and missed our mark. Three of those, all by halogens or their atoms, had a stage for which no path to a stable product was found, and the other five were off by 0.8 eV on average (about 80%). These checks, and any counts of repeated searches, are from calculations in our DFT code, another code. The quickest 26 of 28 steps that were searched afresh in both codes had the same sort of outcome, though in one a search found only a part of the path. Their r²SCAN+rVV10 barriers and other energies differed by a mean 0.018 eV (under 2%), and by at most 0.05 eV but for two reaction energies (0.13 and 0.28 eV), whose searches probably found different products. The other 2 weren't compared. RPBE has no dispersion term, so can put a state that dispersion binds, as it does a large adsorbed molecule, far too high. The methods' agreement is therefore also counted without it. A value “on a cluster” is a hybrid's on the slab, corrected to the named method on a cluster that is cut from it, and so isn't independent of that hybrid's."], "members": [{"member": "α-cristobalite SiO₂(101) with 4.9 OCH₃ per nm²; site 1; (*O)₃Si(OCH₃); bond to OCH₃", "r²SCAN+rVV10": -0.29, "CCSD(T) on a cluster": -0.25, "HSE06-D3(BJ)": -0.25, "rev-vdW-DF2": -0.24, "RPBE": -0.57, "ωB97M-V on a cluster": -0.25}, {"member": "α-cristobalite SiO₂(101) with 4.9 single silanols per nm²; site 1; (*O)₃Si(OCH₃); bond to OCH₃", "r²SCAN+rVV10": -0.28, "CCSD(T) on a cluster": -0.25, "HSE06-D3(BJ)": -0.25, "rev-vdW-DF2": -0.23, "RPBE": -0.52, "ωB97M-V on a cluster": -0.25}, {"member": "β-Si₃N₄(0001) with 6.0 NH₂ and 6.0 NH per nm²; site 1; (*N)₂(*NH)Si(OCH₃); bond to OCH₃", "note": "Its own record lists a doubt.", "r²SCAN+rVV10": -0.49, "CCSD(T) on a cluster": -0.42, "HSE06-D3(BJ)": -0.42, "rev-vdW-DF2": -0.45, "RPBE": -0.87, "ωB97M-V on a cluster": -0.43}], "agreement": {"margin": 0.03, "all methods but CCSD(T) on a cluster and RPBE and ωB97M-V on a cluster": {"on_each_member's_sign": {"agree": 3, "disagree": 0}, "on_each_pair's_order": {"agree": 2, "disagree": 0, "too_close_to_tell": 1}}, "all methods": {"on_each_member's_sign": {"agree": 3, "disagree": 0}, "on_each_pair's_order": {"agree": 2, "disagree": 0, "too_close_to_tell": 1}}, "HSE06-D3(BJ) against r²SCAN+rVV10": {"on_each_member's_sign": {"agree": 3, "disagree": 0}, "on_each_pair's_order": {"agree": 2, "disagree": 0, "too_close_to_tell": 1}, "mean_difference": 0.0467, "mean_absolute_difference_as_percent_of_the_mean_size": 13.2, "mean_absolute_difference_in_changes_between_members_as_percent_of_their_mean_size": 19.0}, "rev-vdW-DF2 against r²SCAN+rVV10": {"on_each_member's_sign": {"agree": 3, "disagree": 0}, "on_each_pair's_order": {"agree": 2, "disagree": 0, "too_close_to_tell": 1}, "mean_difference": 0.0467, "mean_absolute_difference_as_percent_of_the_mean_size": 13.2, "mean_absolute_difference_in_changes_between_members_as_percent_of_their_mean_size": 4.8}, "CCSD(T) on a cluster against r²SCAN+rVV10": {"on_each_member's_sign": {"agree": 3, "disagree": 0}, "on_each_pair's_order": {"agree": 2, "disagree": 0, "too_close_to_tell": 1}, "mean_difference": 0.0467, "mean_absolute_difference_as_percent_of_the_mean_size": 13.2, "mean_absolute_difference_in_changes_between_members_as_percent_of_their_mean_size": 19.0}, "RPBE against r²SCAN+rVV10": {"on_each_member's_sign": {"agree": 3, "disagree": 0}, "on_each_pair's_order": {"agree": 2, "disagree": 0, "too_close_to_tell": 1}, "mean_difference": -0.3, "mean_absolute_difference_as_percent_of_the_mean_size": 84.9, "mean_absolute_difference_in_changes_between_members_as_percent_of_their_mean_size": 66.7}, "ωB97M-V on a cluster against r²SCAN+rVV10": {"on_each_member's_sign": {"agree": 3, "disagree": 0}, "on_each_pair's_order": {"agree": 2, "disagree": 0, "too_close_to_tell": 1}, "mean_difference": 0.0433, "mean_absolute_difference_as_percent_of_the_mean_size": 12.3, "mean_absolute_difference_in_changes_between_members_as_percent_of_their_mean_size": 14.3}}}]}